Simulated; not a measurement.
{"formula": "ZrOTe", "space_group": "P4/nmm", "property": "band gap", "method": {"name": "HSE06, without phonons or spin–orbit coupling, but for the values that name the coupling", "program": "dft", "known_error": "In our tests on 150 semiconductors to which it gave 1 to 4 eV, HSE06 missed the measured gap by 0.3 eV on average, and was up to about 1 eV too narrow in ionic ones."}, "notes": ["HSE06's band edges were sought on its k-mesh, at points where the ground state's bands lie at or near their edges, and where its own levels pointed to a narrower gap. So a place that symmetry doesn't fix is usually taken from those bands, and is only rough.", "The change that spin–orbit coupling makes to the gap is from HSE06 made self-consistent with it.", "In our tests on 16 gaps under 4 eV, HSE06 with the coupling was 0.2 eV narrower than measured on average, and it can be 1 eV narrower in an ionic crystal.", "Coordinates of k are in the reciprocal axes of the conventional cell."], "values": {"band_gap_eV": 1.29, "gap_type": "indirect", "valence_top_at": "near k = (0.15, 0, 0)", "conduction_bottom_at": "near k = (0.28, 0.28, 0.5)", "least_direct_gap_eV": 1.5, "least_direct_gap_at": "Γ", "band_gap_with_spin_orbit_eV": 1.02, "least_direct_gap_with_spin_orbit_eV": 1.22}, "structure": {"origin_choice": 2, "cell": {"a": 3.646, "c": 8.987}, "sites": [["Zr", "2c", 0.25, 0.25, 0.1334], ["O", "2a", 0.75, 0.25, 0], ["Te", "2c", 0.25, 0.25, 0.6818]], "relaxed_in": "r²SCAN+rVV10", "starting_structure": "a calculated one from the Alexandria database"}, "ground_state": {"method": "r²SCAN+rVV10", "program": "dft", "energy_above_hull_meV_per_atom": 21, "band_gap_eV": 0.84, "band_gap_with_spin_orbit_eV": 0.61, "magnetic_order": "none"}, "run_times": {"this_property": ["HSE06 single point with band energies, 2 runs (6 atoms, bands at 2 k-points): 10 s (36 k-points) and 16 s (128 k-points) on 16 vCPUs (AMD EPYC).", "HSE06+SOC single point with band energies (6 atoms, 36 k-points, bands at 2 k-points): 62 s on 16 vCPUs (AMD EPYC).", "Together these used 23 vCPU-minutes."]}}